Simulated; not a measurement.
{"formula": "C11H18O3", "space_group": "P2_1", "property": "effective masses", "method": {"name": "r²SCAN+rVV10 without spin–orbit coupling or phonons, as the bare bands' conductivity masses, averaged over each edge's carriers at 300 K", "program": "The DFT code and BoltzTraP2 26.3.1"}, "notes": ["A carrier's mass is the harmonic mean over directions.", "The distance to the next band is the least at one k-point, among the states within 0.1 eV of the edge.", "A density-of-states mass gives the effective density of states at 300 K, and can lie under the conductivity mass where a band isn't parabolic.", "Coordinates of k are in the reciprocal axes of the conventional cell.", "The remaining notes are on the crystal's structure and ground state.", "In a crystal of molecules, the gap in r²SCAN+rVV10 was typically 35 to 45% narrower than by G₀W₀ in our tests."], "structure": {"cell": {"a": 7.527, "b": 6.415, "c": 10.759, "beta": 93.26}, "sites": [["C", "2a", 0.0131, 0.0153, 0.367], ["C", "2a", 0.1837, 0.1998, 0.13], ["C", "2a", 0.2065, 1, 0.3332], ["C", "2a", 0.2342, 0.2484, 0.9137], ["C", "2a", 0.2385, 0.3983, 0.3278], ["C", "2a", 0.2401, 0.0222, 0.9499], ["C", "2a", 0.2588, 0.3578, 0.0404], ["C", "2a", 0.2698, 0.1928, 0.2609], ["C", "2a", 0.2938, 0.9327, 0.5603], ["C", "2a", 0.334, 0.9562, 0.4424], ["C", "2a", 0.3656, 0.3087, 0.8181], ["H", "2a", -0.0043, 0.1282, 0.4411], ["H", "2a", 0.035, 0.3649, 0.6012], ["H", "2a", 0.0734, 0.5635, 0.7127], ["H", "2a", 0.0396, 0.2221, 0.1311], ["H", "2a", 0.0976, 0.4406, 0.3217], ["H", "2a", 0.0963, 0.2765, 0.8782], ["H", "2a", 0.1588, 0.9461, 0.5892], ["H", "2a", 0.2187, 0.65, -0.0059], ["H", "2a", 0.2179, 0.8674, 0.2697], ["H", "2a", 0.2823, 0.3867, 0.426], ["H", "2a", 0.311, 0.5257, 0.2866], ["H", "2a", 0.3383, 0.2261, 0.7306], ["H", "2a", 0.3564, 0.4758, 0.7996], ["H", "2a", 0.4021, 0.3782, 0.0642], ["H", "2a", 0.3948, 0.8971, 0.6328], ["H", "2a", 0.4133, 0.1741, 0.2512], ["H", "2a", 0.4726, 0.9403, 0.4195], ["H", "2a", 0.502, 0.274, 0.8522], ["O", "2a", 0.1674, 0.5478, 0.049], ["O", "2a", 0.2131, 0.9994, 0.0706], ["O", "2a", 0.2672, 0.8704, 0.8858]], "relaxed_in": "r²SCAN+rVV10", "starting_structure": "a measured one from the Crystallography Open Database"}, "values": {"electron_mass_mₑ": 3.5, "electron_masses_by_direction_mₑ": {"along a": 2.4, "along b": 2.4, "normal to the ab plane": 46}, "electron_density_of_states_mass_mₑ": 3.4, "effective_density_of_conduction_states_at_300_K_per_cm3": 1.6e+20, "conduction_bottom_at": "zone-boundary point k = (0.5, 0, 0)", "distance_to_the_next_conduction_band_eV": 0.28, "hole_mass_mₑ": 7.0, "hole_masses_by_direction_mₑ": {"at 14° from c": 5.6, "at 14° from the normal to the bc plane": 7.7, "along b": 8.4}, "hole_density_of_states_mass_mₑ": 5.8, "effective_density_of_valence_states_at_300_K_per_cm3": 3.5e+20, "valence_top_at": "zone-boundary point k = (0, 0, 0.5)", "distance_to_the_next_valence_band_eV": 0.02}, "ground_state": {"method": "r²SCAN+rVV10", "program": "dft", "energy_above_hull_meV_per_atom": 136, "magnetic_order": "none"}, "notes_on_the_results": {"notes": ["The remaining notes are on the crystal's structure and ground state.", "Its volume ends 6% smaller than in the measured structure from which it began. The calculation leaves out thermal and zero-point expansion."], "on_the_method": {"known_error": "We have no test on crystals of molecules or on bands as narrow as its electrons' and holes', whose masses depend strongly on the functional, and whose real carriers often hop as small polarons."}}, "run_times": {"this_property": ["r²SCAN+rVV10 single point with band energies, 5 runs (64 atoms, 18 k-points): from 19 s (bands at 39 k-points) to 2.3 min (bands at 320 k-points) on 16 vCPUs (Intel Xeon), summing to 6.7 min.", "BoltzTraP2, band interpolation and Boltzmann transport (64 atoms, 6 bands, 364 irreducible k-points): 4 s on 4 vCPUs (AMD EPYC).", "Together these used 1.8 vCPU-hours."]}}